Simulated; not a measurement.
{"property": "XPS core-level shifts at a defect", "host": "zinc-blende BAs", "formula": "BAs", "space_group": "F-43m", "defect": "a vacancy of B next to an interstitial H", "symbol": "v_B–H_i(-2)", "charge": -2, "series": ["Core-level shifts of the host's atoms around an interstitial guest next to a vacancy of B in zinc-blende BAs"], "method": "Every value is calculated by DFT, and not measured, in the plane-wave PAW program VASP 6.6.1. The cell has 216 sites, on a lattice from r²SCAN in our DFT code, with one mean-value k-point, a cutoff of 320 eV and the PAW files As_GW, B_GW and H. The start is the lowest state of this charge in an earlier search of many sites, shapes and spins, in r²SCAN and HSE06. Its relaxation is in the meta-GGA r²SCAN, as a closed shell. That state's bonds, charges and core levels are used to choose at most three atoms, within 5.5 Å of the defect. On that structure, r²SCAN, the screened hybrid HSE06 and the GGA PBEsol give each one's binding energy as the difference of two total energies (ΔSCF), without and with a whole core hole. Its electron leaves the cell, the valence electrons relax, and the atoms and the other core electrons are held. The hole has no spin, and there is no spin–orbit coupling. Such an energy holds a constant of the PAW file, so only its shift is given, from a reference in the same supercell. Our own code aligns each cell with the perfect one by its far atoms' core levels, and takes out the potential of a charged defect's images, as Kumagai and Oba's point charges (Phys. Rev. B 89, 195205) in the crystal's calculated static permittivity. The warm-ups start from neutral atoms' density, which in a charged cell draws a harmless warning from VASP's mixer (BRMIX).", "definitions": "A positive shift is to a higher binding energy. It's that between two peaks of one sample, with one Fermi level, in the limit of few defects. A defect that moves the Fermi level also moves all the peaks together, which isn't counted. A charged defect's own potential is counted, with no screening by free carriers or by a nearby defect of the other sign. The initial-state part is from the Kohn–Sham core level in the ground state, and the screening part is the rest, which is negative where the electrons screen the hole better than at the reference. The final state is the one that an SCF with a closed shell reached, and there are no satellites, widths or intensities. Few atoms lie beside a dilute defect, so a shift doesn't show that its peak could be seen. A small v is a vacancy.", "lab_check": "This method missed its lab check, whose mark was a mean miss of 25%. On 36 shifts of a host's atom with one or two known bonds changed, r²SCAN's mean miss was 0.63 eV, or 56% of the measured shifts' mean size (59% in HSE06 and 52% in PBEsol). Of the 34 that were measured at 0.3 eV or more, it gave 33 the right sign and 1 almost no shift, but it gave the smaller shift of Si–H in silicon the wrong sign. All are lines of O, C, Si, Ge or As, so no metal's line was checked, and none was measured at a lone defect in a bulk crystal. They are of the same bond at a surface, at an interface or in a film, where its strain, screening and charge differ. Our shift was too large in 13 of the 14 where our defect was charged (mostly O–H), and too small in 15 of the 22 where it was neutral. On 6 shifts between two forms of a guest, mostly in heavily doped or implanted samples, r²SCAN's mean miss was 2.55 eV (89%), with every sign right. Most of that miss is from two shifts in SiO₂ between forms of opposite charge, which it made about 2.5 times too large.", "known_error": "In our tests in r²SCAN, a cell about twice as large moved 35 shifts at 16 charged defects by a mean 0.02 eV (1.5% of their mean size) and at most 0.08, and 12 shifts at 6 neutral ones by a mean 0.04 eV (6%) and at most 0.15, at a deep defect in silicon. A cutoff of 600 eV with harder PAW files for the light elements moved 20 shifts by a mean 0.01 eV (0.7%). Like atoms' core levels in the perfect cells differ by up to 0.04 eV, and mostly by under 0.01, so a shift of under 0.1 eV means little. Searching 61 defects again, with three times the random moves, found a lower state at 7 of their 183 stable charges (4%).", "notes": ["H has no core level.", "With one k-point, atoms that should be alike beside a deep defect in silicon can differ in their places and shifts, and the most shifted of them is the one given. This host has shown the same error.", "This PAW file for As freezes the shallow 3d shell that holds the hole, which can put its shifts off, above all beside O or F. ", "In our test on one pair of gas molecules, the frozen core of this PAW file for B made the B 1s shift 7% larger than all-electron ΔSCF's in PySCF."], "lines": [{"line": "As 3d", "atom": "As2", "which": "an As that is bonded to H, and is on or near a site of its own, 1.5 Å from the nearest part of the defect", "neighbours_in_r²SCAN": "1 H at 1.52 Å and 3 B at 2.05 Å", "against": "the line of As in the perfect crystal", "shift_eV": {"r²SCAN": -0.86, "HSE06": -0.88, "PBEsol": -0.87}, "agreement_between_methods": "The three methods agree on the sign. They span 0.02 eV, or 2% of their mean size.", "parts_in_r²SCAN_eV": {"initial_state": -0.87, "screening": 0.01}, "alignment_and_images_included_in_r²SCAN_eV": -0.6, "reference_sites_in_r²SCAN": [{"neighbours": "4 B at 2.07 Å"}]}, {"line": "As 3d", "atom": "As3", "which": "of the As at and around the defect, the one with the largest initial-state shift, which is on or near a site of its own, 2.0 Å from the nearest part of the defect", "neighbours_in_r²SCAN": "3 B at 2.07 Å", "against": "the line of As in the perfect crystal", "shift_eV": {"r²SCAN": -2.15, "HSE06": -2.17, "PBEsol": -2.02}, "agreement_between_methods": "The three methods agree on the sign. They span 0.15 eV, or 7% of their mean size.", "parts_in_r²SCAN_eV": {"initial_state": -2.12, "screening": -0.03}, "alignment_and_images_included_in_r²SCAN_eV": -0.59, "reference_sites_in_r²SCAN": [{"neighbours": "4 B at 2.07 Å"}]}, {"line": "B 1s", "atom": "B14", "which": "of the B at and around the defect, the one with the largest initial-state shift, which is on or near a site of its own, 3.4 Å from the nearest part of the defect", "neighbours_in_r²SCAN": "4 As at 2.05 to 2.08 Å", "against": "the line of B in the perfect crystal", "shift_eV": {"r²SCAN": -0.96, "HSE06": -0.98, "PBEsol": -0.93}, "agreement_between_methods": "The three methods agree on the sign. They span 0.05 eV, or 5% of their mean size.", "parts_in_r²SCAN_eV": {"initial_state": -0.95, "screening": -0.01}, "alignment_and_images_included_in_r²SCAN_eV": -0.58, "reference_sites_in_r²SCAN": [{"neighbours": "4 As at 2.07 Å"}]}], "structure_in_r²SCAN": {"shape": "One H lies between the sites, with 1 As at 1.52 Å. A 4-fold site of B is empty, 0.68 Å from the H.", "largest_force_eV_per_Å": 0.02, "triplet_above_the_closed_shell_at_this_structure_and_k_point_eV": 1.27, "nearest_and_most_shifted_atoms": {"columns": "atom, x, y and z (Å from the defect's middle), and initial-state shift (eV; As 3d and B 1s) from its own site in the perfect crystal, or for one of the defect's own atoms from its reference", "rows": ["H1 -0.181 -0.207 0.202 –", "As2 -1.088 -1.064 1.069 -0.87", "As3 -0.993 1.372 -1.367 -2.12", "As4 1.347 -0.967 -1.369 -2.10", "As5 1.347 1.374 0.973 -2.10", "B6 0.180 -2.206 2.212 -0.65", "B7 -2.229 -2.204 -0.202 -0.64", "B8 -2.229 0.208 2.208 -0.64", "B9 0.145 2.592 -2.587 -0.94", "B10 2.566 2.592 -0.167 -0.93", "B11 2.567 0.172 -2.588 -0.93", "B12 2.578 -2.185 -0.240 -0.94", "B13 0.219 -2.185 -2.600 -0.94", "B14 -2.211 0.246 -2.600 -0.95", "B15 -2.211 2.605 -0.242 -0.95", "B16 2.579 0.245 2.191 -0.95", "B17 0.219 2.606 2.190 -0.95"]}, "primitive_cell_Å": ["2.3922 -2.3922 0.0000", "-2.3922 0.0000 -2.3922", "2.3922 2.3922 0.0000"], "supercell_matrix": [[-3, 0, 3], [-3, 0, -3], [-3, -6, -3]], "nearest_image_Å": 14.4}, "run_times": ["r²SCAN relaxation in VASP, with core levels and a triplet's single point (216 atoms): 823 s on 16 vCPUs (AMD EPYC).", "r²SCAN relaxation of the perfect cell in VASP, with core levels (216 atoms): 388 s on 16 vCPUs (AMD EPYC).", "r²SCAN single point in VASP, and its Bader charges in critic2 (216 atoms): 219 s on 16 vCPUs (Intel Xeon).", "r²SCAN single points without a core hole and with each, in VASP, from a semilocal warm-up, 3 runs (216 atoms): 342 to 592 s each on 16 vCPUs (AMD EPYC, Intel Xeon).", "HSE06 single point without a core hole, in VASP, from a semilocal warm-up, 2 runs (216 atoms): 762 to 1,029 s each on 16 vCPUs (AMD EPYC, Intel Xeon).", "HSE06 single point with a core hole, in VASP, from a semilocal warm-up, 5 runs (216 atoms): 546 to 1,032 s each on 16 vCPUs (AMD EPYC, Intel Xeon).", "PBEsol single points without a core hole and with each, in VASP, from a semilocal warm-up, 3 runs (216 atoms): 157 to 326 s each on 16 vCPUs (AMD EPYC, Intel Xeon).", "PBEsol single point without a core hole, in VASP, from a semilocal warm-up (216 atoms): 89 s on 16 vCPUs (AMD EPYC)."]}